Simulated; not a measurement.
{"formula": "K2NaInF6", "space_group": "Fm-3m", "property": "Bader charges", "method": {"name": "r²SCAN, with Bader's analysis of the density", "program": "our DFT code", "known_error": "In our tests on over 100 crystals, our DFT code's and VASP's mean charges of an element differed by 0.01 e in the median, and by about 0.3 e at most, in perchlorates, where our DFT code's match a calculation with all the electrons."}, "notes": ["A Bader charge is not an oxidation state: in a salt it's usually smaller, and in an alloy it also counts how the atoms share the space.", "Our own script averages the atoms' charges, and gives any maximum of the density on a bond between two like atoms of a non-metal or metalloid to those atoms.", "The remaining notes are on the crystal's structure and ground state.", "A real form can lie above another if it is made at high pressure or temperature. DFT can also misrank two forms, as r²SCAN puts rutile above anatase, and hcp Co above bcc.", "The gap of a halide in r²SCAN is typically 25 to 35% too narrow, by our tests."], "values": {"mean_charges_e": {"K": 0.91, "Na": 0.9, "In": 2.17, "F": -0.81}, "mean_basin_volumes_Å3": {"K": 20.2, "Na": 7.3, "In": 10.8, "F": 16.2}}, "structure": {"cell": {"a": 8.539}, "sites": [["K", "8c", 0.25, 0.25, 0.25], ["Na", "4a", 0, 0, 0], ["In", "4b", 0.5, 0.5, 0.5], ["F", "24e", 0.258, 0, 0]], "relaxed_in": "r²SCAN", "starting_structure": "a calculated one from the Materials Project"}, "ground_state": {"method": "r²SCAN", "program": "our DFT code", "energy_above_hull_meV_per_atom": 10, "magnetic_order": "none"}, "notes_on_the_results": {"notes": ["The remaining notes are on the crystal's structure and ground state.", "The crystal lies 10 meV per atom above another structure of this formula, one from OQMD in space group P2_1/c."]}, "run_times": {"this_property": ["Our DFT code, r²SCAN single point with Bader charges (10 atoms, 6×6×6 k-mesh): 6 s on 4 vCPUs (AMD EPYC)."]}}